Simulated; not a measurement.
{"formula": "BaMnO3", "space_group": "P6_3/mmc", "property": "relaxed structure and ground state", "method": {"name": "r²SCAN", "program": "VASP 6.6.1", "in_general": "The crystal is relaxed with density functional theory in VASP, a plane-wave PAW code, using r²SCAN, a meta-GGA functional, with spin. DFT starts from a learned potential's guess (PET-MAD or PET-OMat) where that lies near the starting structure, and from the starting structure too where the guess goes far. A few collinear magnetic orders are tried wherever a moment survives, and the relaxation keeps the starting symmetry unless such an order lowers it. All this is at 0 K, for perfectly ordered crystals, without zero-point energy, spin–orbit coupling, a Hubbard U or long-range dispersion forces. VASP gives the energies, forces and stresses, and our own optimiser moves the atoms and the cell, with the stress corrected for the finite cutoff."}, "structure": {"cell": {"a": 5.715, "c": 4.809}, "sites": [["Ba", "2c", "1/3", "2/3", 0.25], ["Mn", "2a", 0, 0, 0], ["O", "6h", 0.8517, 0.7034, 0.25]], "relaxed_in": "r²SCAN", "starting_structure": "a calculated one from the Materials Project", "before_relaxation": {"space_group": "P6_3mc", "cell": {"a": 5.721, "c": 4.882}, "sites": [["Ba", "2b", "1/3", "2/3", 0], ["Mn", "2a", 0, 0, 0.2344], ["O", "6c", 0.1477, 0.8523, 0.4842]]}}, "values": {"volume_Å3_per_atom": 13.6, "density_g_per_cm3": 5.87, "formation_energy_eV_per_atom": -2.628, "cohesive_energy_eV_per_atom": 5.36, "band_gap_eV": 2.71, "least_direct_gap_eV": 2.75, "magnetic_order": "antiferromagnetic", "net_spin_moment_μB_per_formula_unit": 0.0, "largest_atomic_spin_moment_μB": 2.4}, "measured": ["Measured at an unlisted temperature: a = 5.699 Å and c = 4.815 Å (Cussen and Battle, Chemistry of Materials 12, 831, 2000; COD 4002228). The relaxed volume is 0.4% larger. In the measured cell, the relaxed fractional coordinates put every atom within 0.02 Å of its measured place."], "notes_on_the_results": {"notes": ["Relaxed BaMnO₃: space group P6_3/mmc, 10 atoms in the primitive cell, 13.60 Å³ per atom, 5.87 g/cm³", "The crystal began in space group P6_3mc with 10 atoms in the primitive cell, and ended within 0.03 Å of this higher symmetry.", "Neighbours: Ba has 12 O (6 at 2.86 and 6 at 3.02 Å) [BaO₁₂ anticuboctahedron]. Mn has 6 O at 1.90 Å and 2 Mn at 2.40 Å [MnO₆ octahedron, angles 84 to 96°]. O has 2 Mn at 1.90 Å (79° apart) and 4 Ba (2 at 2.86 and 2 at 3.02 Å). The shortest Ba–Mn distance is 3.51 Å.", "DFT ends in this structure both from the starting structure and from a learned potential's guess.", "Formation energy: −2.628 eV per atom, from bcc Ba (space group Im-3m), antiferromagnetic δ-Mn (space group Im-3m, lower in r²SCAN than its usual form) and O₂ molecules.", "Magnetism: antiferromagnetic, with no net moment. Spins are opposed in all of the Mn–Mn pairs at 2.40 Å. The spins form alternating (102) layers, 2.2 Å apart. The moments within atomic spheres, whose radii are about 0.4 of each atom's shortest bond and so grow with it, are Mn ±2.40 μB.", "This is the lowest state found from seven collinear starts. On the structure relaxed from parallel spins, rougher runs with fewer k-points give the states these energies in meV per Mn, by the share of Mn–Mn pairs that are opposed: this order (all at 2.44 Å and 2/3 at 5.71 Å), −149; all at 2.44 Å and none at 5.71 Å, −147; half at 2.44 Å and none at 5.71 Å, −76; half at 2.44 Å and 2/3 at 5.71 Å, −76; parallel, 0. With each relaxed and with the full k-points, this state lies 159 meV per Mn below parallel spins. The list leaves out further states, from −2.6 up.", "Band gap (r²SCAN): 2.71 eV, indirect. The least direct gap is 2.75 eV. That is in the zone of the magnetic cell, which is twice as large as the crystal's primitive cell and folds its bands."]}, "run_times": {"this_calculation": ["The learned potential PET-OMat, first guess at the structure, which DFT may not use (10 atoms): 10 s on 4 vCPUs (Intel Xeon).", "VASP, r²SCAN single point, 10 runs (light settings): from 63 s (10 atoms, 36 k-points) to 13 min (20 atoms, 32 k-points, spin-polarised) on 4 vCPUs (AMD EPYC), summing to 56 min.", "The learned potential PET-OMat, finite-difference Hessian to precondition DFT's relaxation, 8 runs: from 7 s (10 atoms) to 11 s (20 atoms) on 4 vCPUs (Intel Xeon), summing to 70 s.", "VASP, r²SCAN relaxation, 7 runs (spin-polarised): from 3.1 min (10 atoms, 4×4×4 k-mesh, 3 steps) to 26 min (10 atoms, 4×4×4 k-mesh, 5 steps) on 16 vCPUs, summing to 75 min.", "VASP, r²SCAN relaxation (10 atoms, 36 k-points, spin-polarised, 2 steps): 4.6 min on 4 vCPUs (AMD EPYC).", "VASP, r²SCAN single point with band energies (20 atoms, 72 k-points, bands at 81 k-points, spin-polarised): 19 min on 16 vCPUs (AMD EPYC).", "Together these used 29 vCPU-hours."]}}